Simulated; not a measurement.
{"formula": "NaCrW2O8", "space_group": "P2/c", "property": "band gap", "method": {"name": "HSE06, without phonons or spin–orbit coupling, but for the values that name the coupling", "program": "dft", "known_error": "In our tests on 44 magnetic insulators of 3d metals, HSE06 missed the measured gap, mostly an edge of absorption, by 0.7 eV on average, and was usually too wide."}, "notes": ["Whether the gap is direct is judged in the zone of the magnetic cell, which is twice as large as the crystal's primitive cell and folds its bands.", "Excitations within a partly filled d shell can absorb light far below this gap.", "That is with the moments along c, and is only an estimate, since a magnet's band edges may be other states in the two methods.", "The remaining notes are on the crystal's structure and ground state.", "r²SCAN+U can choose the wrong magnetic order, or give one to a crystal that really has none."], "structure": {"cell": {"a": 9.808, "b": 5.733, "c": 4.949, "beta": 90.12}, "sites": [["Na", "2e", 0, 0.1916, 0.25], ["Cr", "2f", 0.5, 0.1481, 0.25], ["W", "4g", 0.2646, 0.3179, 0.7361], ["O", "4g", 0.1465, 0.1202, 0.6168], ["O", "4g", 0.1714, 0.4117, 0.0474], ["O", "4g", 0.3771, 0.3742, 0.4216], ["O", "4g", 0.3917, 0.1209, 0.9103]], "relaxed_in": "r²SCAN+U (U = 1 eV on Cr and 3 eV on W)", "starting_structure": "a calculated one from the Materials Project"}, "values": {"band_gap_eV": 3.46, "gap_type": "indirect, but nearly direct", "least_direct_gap_eV": 3.48, "band_gap_with_spin_orbit_eV": 3.45, "sizes_of_the_largest_moments_within_atomic_spheres_μB": {"Cr": 2.44}}, "ground_state": {"method": "r²SCAN+U", "program": "dft", "energy_above_hull_meV_per_atom": 0, "band_gap_eV": 2.41, "band_gap_with_spin_orbit_eV": 2.4, "magnetic_order": "antiferromagnetic"}, "notes_on_the_results": {"notes": ["The gap with spin–orbit coupling is HSE06's, less the 0.01 eV that the coupling takes from the gap in r²SCAN+U on this structure."]}, "run_times": {"this_property": ["HSE06 single point with band energies (48 atoms, 20 k-points, bands at 8 k-points, spin-polarised): 2.2 min on 32 vCPUs (AMD EPYC)."]}}